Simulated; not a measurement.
{"formula": "AgMnF5", "space_group": "C2/c", "property": "plasma frequency and Fermi velocity", "method": {"name": "r²SCAN+U (U = 1.7 eV on Mn)", "program": "The DFT code and BoltzTraP2 26.3.1", "known_error": "In our tests on 28 metals, its plasma frequencies missed the measured ones by 13% in the median and were mostly too high, most of all in the magnets Fe and FeSn, at 1.7 and 2.6 times the measured."}, "notes": ["BoltzTraP2 interpolated the bands from 768 irreducible k-points. The sums over the Fermi surface are at 300 K, without spin–orbit coupling. The plasma frequency is Drude's, unscreened. All electrons are taken to have one mean free path λ, which isn't calculated. Correlations that make electrons heavier are left out.", "These figures depend on the U, and this method can leave a real Mott insulator metallic.", "These are the figures of the magnetic order that is given, and can change much with that order.", "The remaining notes are on the crystal's structure and ground state.", "r²SCAN+U can choose the wrong magnetic order, or give one to a crystal that really has none."], "caution": "The crystal's structure or ground state is in some doubt; see the notes after the results.", "values": {"plasma_frequency_eV": 1.87, "rms_fermi_velocity_1e5_m_per_s": 3.18, "resistivity_times_mean_free_path_1e-16_ohm_m2": 47.5, "lowest_plasma_frequency_eV": 0.89, "highest_plasma_frequency_eV": 2.53, "resistivity_times_mean_free_path_along_best_axis_1e-16_ohm_m2": 24.8, "resistivity_times_mean_free_path_along_worst_axis_1e-16_ohm_m2": 148, "spin_polarisation_of_current_percent": 100}, "structure": {"cell": {"a": 7.626, "b": 7.853, "c": 7.586, "beta": 120.69}, "sites": [["Ag", "4a", 0, 0, 0], ["Mn", "4b", 0, 0.5, 0], ["F", "4e", 0, 0.459, 0.25], ["F", "8f", 0.0275, 0.2717, 0.9748], ["F", "8f", 0.222, 0.023, 0.3539]], "relaxed_in": "r²SCAN+U (U = 1.7 eV on Mn)", "starting_structure": "a calculated one, made by putting other elements into a structure from the Materials Project or the Crystallography Open Database and relaxing it with the learned potential PET-OMat"}, "ground_state": {"method": "r²SCAN+U", "program": "dft", "energy_above_hull_meV_per_atom": 2, "magnetic_order": "ferrimagnetic"}, "notes_on_the_results": {"notes": ["The plasma frequency is 2.53 eV along b, 1.83 at 2° from c and 0.89 at 2° from the normal to the bc plane, with a root mean square of 1.87.", "The resistivity times λ is 24.8 × 10⁻¹⁶ Ω m² along b, 62.1 at 4° from c and 148 at 4° from the normal to the bc plane, with a harmonic mean of 47.5.", "The mean plasma frequency is 1.87 eV for the majority spin and 0.00 eV for the minority spin, which add in squares. In these sums the two spins have 0.19 and 0.00 states per eV and atom. With one relaxation time, the current's spin polarisation is 100%, in favour of the majority spin.", "The remaining notes are on the crystal's structure and ground state.", "The crystal comes out as a metal with its U, which suits insulators: a U favours moments, and an order of charges or orbitals that would open a gap can be missed."]}, "run_times": {"this_property": ["r²SCAN+U single point with band energies, 6 runs (14 atoms, 480 k-points, spin-polarised): from 32 s (bands at 106 k-points) to 54 s (bands at 384 k-points) on 16 vCPUs (AMD EPYC), summing to 4.3 min.", "BoltzTraP2, band interpolation and Boltzmann transport, 3 runs (14 atoms): from 3 s (5 bands, 106 irreducible k-points) to 6 s (5 bands, 768 irreducible k-points) on 4 vCPUs (AMD EPYC), summing to 13 s.", "Together these used 69 vCPU-minutes."]}}